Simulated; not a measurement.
{"formula": "AgCrHfSe4", "space_group": "Imma", "property": "electric field gradients and quadrupole couplings", "method": {"name": "r²SCAN", "program": "dft", "known_error": "In our tests on 74 crystals, none a known magnet or with a U, 83 quadrupole couplings lay typically 10% from the measured ones, but small ones can be far off, and in four salts with nearly degenerate d orbitals Fe's Mössbauer splittings were mostly 1.6 to 3 times too large."}, "notes": ["The gradients are for atoms at rest. Vzz is the tensor's principal value of largest size. A coupling is the size of eQVzz/h, for the isotope's tabulated quadrupole moment Q (Stone, IAEA, INDC(NDS)-0833, 2021). A site's number counts its element's sites in the structure's order.", "Spin–orbit coupling is left out, which can move the gradients at and beside Hf. In our tests it moved some heavy elements' by next to nothing, and Bi's in Bi₂Se₃ by over half.", "The gradients are those of the magnetic state, whose order, uneven filling of the orbitals or slight distortion can give a site a gradient or an asymmetry that the structure's symmetry forbids. Where it makes a site's atoms differ, the largest is given. An NQR line leaves out the hyperfine field of that order, which would split it.", "The remaining notes are on the crystal's structure and ground state.", "With spin–orbit coupling a gap in r²SCAN is usually too narrow, so it needn't be nearer the real one than the gap without.", "r²SCAN can choose the wrong magnetic order, or give one to a crystal that really has none."], "caution": "The crystal's structure or ground state is in some doubt; see the notes after the results.", "structure": {"cell": {"a": 7.758, "b": 7.788, "c": 10.927}, "sites": [["Ag", "4e", 0, 0.25, 0.6349], ["Cr", "4c", 0.25, 0.25, 0.25], ["Hf", "4a", 0, 0, 0], ["Se", "8h", 0, 0.0323, 0.2433], ["Se", "8i", 0.2365, 0.25, 0.0128]], "relaxed_in": "r²SCAN", "starting_structure": "a calculated one, made by putting other elements into a structure from the Materials Project or the Crystallography Open Database and relaxing it with the learned potential PET-OMat"}, "values": {"sites": {"Ag": {"Vzz_1e21_V_per_m2": -3.34, "asymmetry": 0.79}, "Cr": {"Vzz_1e21_V_per_m2": -0.97, "asymmetry": 0.72, "Vzz_axis": "at 48° to its shortest bond (to Se)", "isotope": "53Cr", "quadrupole_coupling_size_MHz": 3.52, "highest_NQR_line_MHz": 1.91}, "Hf": {"Vzz_1e21_V_per_m2": -7.47, "asymmetry": 0.65, "isotope": "177Hf", "quadrupole_coupling_size_MHz": 608, "highest_NQR_line_MHz": 125}, "Se1": {"Vzz_1e21_V_per_m2": -9.25, "asymmetry": 0.12}, "Se2": {"Vzz_1e21_V_per_m2": 7.4, "asymmetry": 0.32}}}, "ground_state": {"method": "r²SCAN", "program": "dft", "energy_above_hull_meV_per_atom": 10, "magnetic_order": "antiferromagnetic"}, "notes_on_the_results": {"notes": ["By Löwdin's projections, Cr's d orbitals hold 4.69 electrons, and dxy + dx²−y² − (dxz + dyz)/2 − dz² is 0.00, with z along the axis of Vzz. These counts move charge from anions to cations, so they compare only between sites with like neighbours, and to about 0.03 electron. A positive imbalance makes Vzz more positive, but uneven p orbitals, which aren't counted, often outweigh it.", "The remaining notes are on the crystal's structure and ground state.", "The ground state's band edges weren't searched for again with spin–orbit coupling, so its gap with that may be too wide.", "Without a U, the gap in r²SCAN of a compound with moments on an open d shell can be several times too narrow."]}, "run_times": {"this_property": ["r²SCAN single point with electric field gradients (28 atoms, 64 k-points, spin-polarised): 93 s on 16 vCPUs (AMD EPYC).", "r²SCAN single point (28 atoms, 64 k-points, spin-polarised): 2.1 min on 16 vCPUs (AMD EPYC).", "Together these used 58 vCPU-minutes."]}}